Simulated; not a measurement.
{"formula": "Co5Ru", "space_group": "Cm", "property": "electric field gradients and quadrupole couplings", "method": {"name": "r²SCAN", "program": "dft", "known_error": "In our tests on 74 crystals, none a known magnet or with a U, 83 quadrupole couplings lay typically 10% from the measured ones, but small ones can be far off, and in four salts with nearly degenerate d orbitals Fe's Mössbauer splittings were mostly 1.6 to 3 times too large."}, "notes": ["The gradients are for atoms at rest. Vzz is the tensor's principal value of largest size. A coupling is the size of eQVzz/h, for the isotope's tabulated quadrupole moment Q (Stone, IAEA, INDC(NDS)-0833, 2021). A site's number counts its element's sites in the structure's order.", "The gradients are those of the magnetic state, whose order, uneven filling of the orbitals or slight distortion can give a site a gradient or an asymmetry that the structure's symmetry forbids. Where it makes a site's atoms differ, the largest is given. An NQR line leaves out the hyperfine field of that order, which would split it.", "The remaining notes are on the crystal's structure and ground state.", "r²SCAN puts the magnetic metals Cr, Fe and Co too low in energy beside many of their compounds, so one that has been made can seem unstable, most of all where that element is among its competing phases.", "r²SCAN can give a metal moments that are too large, or that the real one lacks, and can choose the wrong order."], "caution": "Some of these results are doubtful; see the notes after them.", "values": {"sites": {"Co1": {"Vzz_1e21_V_per_m2": -2.19, "asymmetry": 0.39, "Vzz_axis": "at 30° to its shortest bond (to Ru)", "isotope": "59Co", "quadrupole_coupling_size_MHz": 22.3, "highest_NQR_line_MHz": 4.7}, "Co2": {"Vzz_1e21_V_per_m2": -2.12, "asymmetry": 0.77, "Vzz_axis": "along b (towards a neighbouring Co)", "isotope": "59Co", "quadrupole_coupling_size_MHz": 21.5, "highest_NQR_line_MHz": 4.32}, "Co3": {"Vzz_1e21_V_per_m2": -2.03, "asymmetry": 0.46, "Vzz_axis": "towards a neighbouring Co", "isotope": "59Co", "quadrupole_coupling_size_MHz": 20.6, "highest_NQR_line_MHz": 4.33}, "Co4": {"Vzz_1e21_V_per_m2": -1.89, "asymmetry": 0.09, "Vzz_axis": "at 27° to its shortest bond (to Co)", "isotope": "59Co", "quadrupole_coupling_size_MHz": 19.2, "highest_NQR_line_MHz": 4.11}, "Co5": {"Vzz_1e21_V_per_m2": -0.93, "asymmetry": 0.43, "Vzz_axis": "towards a neighbouring Ru", "isotope": "59Co", "quadrupole_coupling_size_MHz": 9.48, "highest_NQR_line_MHz": 1.99}, "Ru": {"Vzz_1e21_V_per_m2": 4.77, "asymmetry": 0.34, "isotope": "101Ru", "quadrupole_coupling_size_MHz": 53.0, "highest_NQR_line_MHz": 15.6}}}, "structure": {"cell": {"a": 9.32, "b": 2.535, "c": 5.953, "beta": 105.35}, "sites": [["Co", "2a", 0, 0, 0], ["Co", "2a", 0.0502, 0, 0.5936], ["Co", "2a", 0.3433, 0, 0.6574], ["Co", "2a", 0.3896, 0, 0.2773], ["Co", "2a", 0.6718, 0, 0.3357], ["Ru", "2a", 0.7179, 0, 0.934]], "relaxed_in": "r²SCAN", "starting_structure": "a calculated one from the Alexandria database"}, "ground_state": {"method": "r²SCAN", "program": "dft", "energy_above_hull_meV_per_atom": 114, "magnetic_order": "ferromagnetic"}, "notes_on_the_results": {"notes": ["By Löwdin's projections, Co1's d orbitals hold 7.74 electrons, and dxy + dx²−y² − (dxz + dyz)/2 − dz² is +0.01, with z along the axis of Vzz; Co2's d orbitals hold 7.74 electrons, and dxy + dx²−y² − (dxz + dyz)/2 − dz² is −0.06, with z along the axis of Vzz; Co3's d orbitals hold 7.74 electrons, and dxy + dx²−y² − (dxz + dyz)/2 − dz² is −0.02, with z along the axis of Vzz. These counts move charge from anions to cations, so they compare only between sites with like neighbours, and to about 0.03 electron. A positive imbalance makes Vzz more positive, but uneven p orbitals, which aren't counted, often outweigh it.", "At Ru, a coarser mesh of k-points may change the gradient by up to a quarter, or by 0.04 × 10²¹ V/m² where it is small."]}, "run_times": {"this_property": ["r²SCAN single point with electric field gradients, 2 runs (6 atoms, spin-polarised): 95 s (3,240 k-points) and 2.7 min (6,144 k-points) on 16 vCPUs (AMD EPYC).", "r²SCAN single point (6 atoms, 1,500 k-points, spin-polarised): 52 s on 16 vCPUs (AMD EPYC).", "Together these used 82 vCPU-minutes."]}}